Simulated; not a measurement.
{"material": "perovskite BaZrO₃ with 2 Y for Zr and 1 O vacancy in 8 formula units, in the lowest arrangement found, stress-free", "wanted": "its permittivity, soft modes and gap, as a capacitor's dielectric", "series": ["perovskite BaMO₃ with 2 Y for M and 1 O vacancy in 8 formula units, in the lowest arrangement found, stress-free: M changes", "perovskite BaZrO₃ with 2 M for Zr and 1 O vacancy in 8 formula units, in the lowest arrangement found, stress-free: M changes", "perovskite AZrO₃ with 2 Y for Zr and 1 O vacancy in 8 formula units, in the lowest arrangement found, stress-free: A changes"], "method": "Plane-wave PAW DFT in VASP 6.6.1 (a patched build, r10), at 0 K and without spin, in a neutral periodic cell, Ba₈Zr₆Y₂O₂₃. It has a cutoff of 600 eV, mostly the GW potentials, a correction for Pulay stress, and 8 k-points, moved a quarter of a step off Γ. The learned potential PET-MAD relaxed all 11 distinct arrangements of the added and missing atoms. It then searched for distortions from 188 shaken starts, and PBEsol relaxed its lowest 2 minima and went on from the lowest. The arrangements had two searches, of which the second and longer favoured symmetric ones, and replaced the first only if PBEsol put it 3 meV per formula unit lower. As the cell repeats, its added Y atoms form endless rows of sites under 4 Å apart. Each functional relaxed the atoms and the lattice itself, and went on downhill wherever a vibration at Γ was unstable, alone or with a strain, whose stiffness was taken from the learned potential. So only distortions with this cell's period were tried. Force constants are by central differences: along all 114 directions in PBEsol, and along the soft and polar ones (22 in r²SCAN+rVV10 and 25 in the LDA) in the others, with PBEsol's between the rest. Optical permittivities and Born charges are by perturbation theory, which VASP doesn't have for meta-GGAs. So each permittivity that is labelled r²SCAN+rVV10 has that functional's structure and forces, but PBEsol's optical part and Born charges on that structure. For fields of 1 MV/cm, the atoms are relaxed at fixed strain under the field's forces on their zero-field Born charges, with the symmetry that the field leaves. Gaps are on a finer mesh through Γ. A hybrid's is for the r²SCAN+rVV10 structure, as PBEsol's gap there plus the hybrid's change from it on a coarse mesh. The dielectric-dependent hybrid is PBE0 with its share of exact exchange set to 1 over PBEsol's mean optical permittivity there.", "definitions": "Permittivities are relative and at fixed strain, for one domain with classical ions at 0 K, and have no part from moving walls, hopping defects or carriers. a, b and c are the conventional axes of the ideal perovskite structure, as this cell deforms them. Where it shears them, values along a, b and c are along the three perpendicular directions that lie nearest to them. A mean is a third of the trace. A numerical range is for every force constant being 0.1 eV/Å² stiffer or softer, and a permittivity is given as over a value where a direction that carries a dipole is too flat to resolve. The permittivity between two fields is the change in electric displacement over the change in field, each applied to the relaxed cell. An axis's soft mode is the lowest transverse vibration that gives at least a tenth of the ions' permittivity along it, or else the one that gives most. Where several give about a tenth, a slight change in the forces can change which that is. A negative frequency is an imaginary one. A polar distortion is one that allows a polarisation which the ions on their ideal sites wouldn't, and may be only a dopant's off-centring. Shifts are from the nearest ideal sites, less the anions' mean shift. Their polarisation has no part from the electrons, and includes that of the atoms that move around a dopant or vacancy, which isn't ferroelectricity. Space groups hold within 0.012 Å, and coordinations are Hoppe's effective ones. A cell's framework is the bonds of the cations on Zr's sites, up to 1.3 times each one's mean length. The cell counts as its phase while it keeps most of the ideal framework's bonds, gains few others, and keeps roughly its shape, so it may be tilted, distorted, or rebuilt around a dopant.", "known_errors": ["Against measurements, where the first method is judged by marks that were set beforehand. In these checks alone, a cell with any polar distortion counts as having a 1/ε of 0, since none of the measured crystals is ferroelectric.", "1/ε of zirconates, hafnates, scandates and like perovskites at room temperature, in r²SCAN+rVV10, PBEsol and the LDA: 22 values are off by a mean 10%, 13% and 11%, or with signs −2.5%, −8% and −2.3% (mark 20%). That passes.", "1/ε between undoped oxides or their axes, in r²SCAN+rVV10, PBEsol and the LDA: 20 changes are off by 23%, 24% and 26% of their mean size (mark 50%); the sign is right in 20, 20 and 20 of 20 (mark 80%). That passes. Scored again afterwards, with each polar cell's own permittivity: 20 changes are off by 24%, 26% and 26% of their mean size; the sign is right in 20, 19 and 20 of 20.", "1/ε with doping or alloying, in rutile, perovskites and MgO, where Al in rutile has only a sign, in r²SCAN+rVV10, PBEsol and the LDA: 7 changes are off by 132%, 122% and 136% of their mean size (mark 50%); the sign is right in 8, 5 and 7 of 10 (mark 80%). That misses. Scored again afterwards, with each polar cell's own permittivity: 7 changes are off by 62%, 72% and 63% of their mean size; the sign is right in 8, 6 and 7 of 10.", "The permittivity in a field has no check against measurements for such oxides.", "Undoped oxides' soft modes at room temperature, in r²SCAN+rVV10, PBEsol and the LDA: 11 values are off by a mean 17%, 27% and 15%, or with signs −14%, −27% and −9% (mark 15%). That misses.", "Undoped oxides' lattice constants at room temperature, in r²SCAN+rVV10, PBEsol and the LDA: 12 values are off by a mean 0.2%, 0.3% and 1.2%, or with signs −0.2%, −0.3% and −1.2% (mark 0.5%). That passes.", "Undoped oxides' optical permittivity, which for the first method is PBEsol's on its structure, in r²SCAN+rVV10, PBEsol and the LDA: 7 values are off by a mean 15%, 16% and 15%, or with signs 15%, 16% and 15% (mark 10%). That misses.", "Undoped oxides' gaps, mostly optical ones, in HSE06, the dielectric-dependent hybrid, r²SCAN+rVV10, PBEsol and the LDA: 18 values are off by a mean 8%, 6%, 29%, 42% and 40%, or with signs −2.6%, 3.0%, −29%, −42% and −40% (mark 10%); 11 changes are off by 38%, 20%, 38%, 48% and 43% of their mean size (mark 50%); the sign is right in 10, 11, 10, 9 and 10 of 11 (mark 80%). That passes.", "A ferroelectric cell's permittivity is that of one frozen domain. So a dopant or strain that makes it more polar can lower it here, and yet raise it at room temperature, by bringing the Curie point nearer. No such permittivity has a check against measurements.", "A finer k-mesh moved a soft mode's force constant by up to 0.1 eV/Å² in rutile, anatase and SrTiO₃, which is about 3% of a permittivity of 100, and 30% of one of 1,000. Equivalent axes can differ by as much. Four cases were repeated whole on finer meshes, which moved their gaps by under 1%.", "In the first 63 repeats in Quantum ESPRESSO, with other potentials, PBEsol's 1/ε differed by a median 3%. Soft crystals differed more: KTaO₃'s permittivity was about 330 here and 2,500 there, and BaO's 109 and 75.", "A doped cell is one arrangement, and not an average over them. So the arrangement, and the cell's shape, can decide the sign of a change, and of a trend with the share.", "The learned potential slightly favours polar forms. Of the first 135 cells that were searched again from another seed, two ended lower, by 1 and 4 meV per formula unit. "], "doubts": ["Some of these results are doubtful; see the notes after them."], "static_permittivity_along_a_b_c": {"r²SCAN+rVV10": [44.2, 38.0, 38.8], "PBEsol": [50.5, 41.8, 39.9], "LDA": [43.5, 37.7, 35.0]}, "mean_static_permittivity": {"r²SCAN+rVV10": 40.3, "PBEsol": 44.1, "LDA": 38.7}, "optical_permittivity_along_a_b_c": {"PBEsol on the r²SCAN+rVV10 structure": [4.79, 4.71, 4.77], "PBEsol": [4.78, 4.71, 4.79], "LDA": [4.78, 4.7, 4.8]}, "along a (the most polarisable axis in PBEsol)": {"static_permittivity's_numerical_range": {"r²SCAN+rVV10": [42.4, 46.2], "PBEsol": [48.1, 53.4], "LDA": [41.7, 45.5]}, "permittivity_between_fields_of_±1_MV_per_cm": {"r²SCAN+rVV10": 44.0, "PBEsol": 50.0, "LDA": 43.3}, "polarisation_gained_in_each_field_uC_per_cm2": {"r²SCAN+rVV10": [3.8, 3.8], "PBEsol": [4.34, 4.34], "LDA": [3.75, 3.75]}, "energy_stored_in_each_field_J_per_cm3": {"r²SCAN+rVV10": [1.9, 1.9], "PBEsol": [2.16, 2.16], "LDA": [1.87, 1.87]}}, "soft_mode_along_a_b_c_per_cm": {"r²SCAN+rVV10": [97, 115, 133], "PBEsol": [91, 78, 131], "LDA": [95, 118, 139]}, "its_share_of_the_ions'_permittivity": {"r²SCAN+rVV10": [0.23, 0.23, 0.15], "PBEsol": [0.26, 0.11, 0.16], "LDA": [0.16, 0.26, 0.18]}, "the_cell's_lowest_and_highest_optical_vibration_per_cm": {"PBEsol": [38, 766]}, "gap_eV": {"r²SCAN+rVV10": 2.86, "PBEsol": 2.64, "LDA": 2.62, "HSE06": 3.99, "dielectric-dependent hybrid": 4.38}, "dielectric-dependent_hybrid's_share_of_exact_exchange": 0.21, "space_group": {"r²SCAN+rVV10": "Pmm2, with a polar distortion", "PBEsol": "Pmm2, with a polar distortion", "LDA": "Pmm2, with a polar distortion"}, "a_b_c_A": {"r²SCAN+rVV10": [4.195, 4.23, 4.247], "PBEsol": [4.181, 4.209, 4.232], "LDA": [4.145, 4.174, 4.201]}, "angles_deg": {"r²SCAN+rVV10": [90.0, 90.0, 90.0], "PBEsol": [90.0, 90.0, 90.0], "LDA": [90.0, 90.0, 90.0]}, "volume_per_formula_unit_A3": {"r²SCAN+rVV10": 75.36, "PBEsol": 74.48, "LDA": 72.69}, "mean_polar_shift_of_Zr_along_a_b_c_A": {"r²SCAN+rVV10": [0.0, -0.025, 0.0], "PBEsol": [0.0, -0.027, 0.0], "LDA": [0.0, -0.028, 0.0]}, "polarisation_of_the_ions'_shifts_by_formal_charges_uC_per_cm2": {"r²SCAN+rVV10": 2.2, "PBEsol": 2.5, "LDA": 2.6}, "mean_angle_at_the_anions_that_join_octahedra_deg": {"r²SCAN+rVV10": 170.0, "PBEsol": 167.7, "LDA": 166.9}, "saddles_that_it_left": {"PBEsol": ["Amm2, with a vibration of 19i per cm, for a gain of 1.77 meV per formula unit"]}, "what_explains_them_in_r²SCAN+rVV10": {"by_element": {"Ba": {"mean_bond_A": 2.937, "shortest_bond_A": 2.755, "coordination": 10.6, "largest_shift_A": 0.13, "mean_PBEsol_born_charge_along_a_b_c_e": [2.77, 2.63, 2.73]}, "Zr": {"mean_bond_A": 2.106, "shortest_bond_A": 2.076, "coordination": 6.0, "largest_shift_A": 0.04, "mean_PBEsol_born_charge_along_a_b_c_e": [6.02, 5.78, 5.77]}, "Y": {"mean_bond_A": 2.163, "shortest_bond_A": 2.06, "coordination": 4.9, "largest_shift_A": 0.08, "mean_PBEsol_born_charge_along_a_b_c_e": [2.95, 4.54, 4.53]}, "O": {"largest_shift_A": 0.45, "mean_PBEsol_born_charge_along_a_b_c_e": [-2.79, -2.82, -2.85]}}, "framework's_bonds": {"ideal": 46, "lost": 0, "new": 0}, "cations_on_the_sites_beside_each_anion_vacancy": ["Y Y"], "valence_edge": {"over_the_mean_potential_at_the_oxygen_cores_eV": 121.81, "elements'_shares": {"O": 0.91, "Y": 0.07}}, "conduction_edge": {"over_the_mean_potential_at_the_oxygen_cores_eV": 124.67, "elements'_shares": {"Y": 0.59, "O": 0.22, "Ba": 0.17}}}, "changes": {"from": "perovskite BaZrO₃, stress-free", "1000 over the mean static permittivity": {"r²SCAN+rVV10": 4.2, "PBEsol": 4.7, "LDA": 5.3, "methods_agree_on_the_sign": "yes"}, "the permittivity between fields of ±1 MV/cm along the most polarisable axis": {"r²SCAN+rVV10": -4.4, "PBEsol": -6.2, "LDA": -6.5, "methods_agree_on_the_sign": "yes"}, "the gap, in eV": {"r²SCAN+rVV10": -0.88, "PBEsol": -0.61, "LDA": -0.66, "HSE06": -0.76, "dielectric-dependent hybrid": -0.69, "methods_agree_on_the_sign": "yes"}}, "r²SCAN+rVV10_structure": {"cell_A": [[8.39, 0.0, 0.0], [0.0, 8.459, 0.0], [0.0, 0.0, 8.495]], "fractional_positions": {"Ba": "0.0000 0.9929 0.0018; 0.0000 0.9929 0.4982; 0.0000 0.5053 0.0060; 0.0000 0.5053 0.4940; 0.5000 0.9902 0.0112; 0.5000 0.9902 0.4888; 0.5000 0.5041 0.0096; 0.5000 0.5041 0.4904", "Zr": "0.2532 0.2481 0.2500; 0.2481 0.7485 0.2500; 0.2535 0.7473 0.7500; 0.7468 0.2481 0.2500; 0.7519 0.7485 0.2500; 0.7465 0.7473 0.7500", "Y": "0.2411 0.2534 0.7500; 0.7589 0.2534 0.7500", "O": "0.2747 0.2452 0.0059; 0.0000 0.2347 0.2500; 0.2624 0.9963 0.2500; 0.2747 0.2452 0.4941; 0.0000 0.2997 0.7500; 0.2301 0.9924 0.7500; 0.2464 0.7472 0.0018; 0.0000 0.7649 0.2500; 0.2330 0.5002 0.2500; 0.2464 0.7472 0.4982; 0.0000 0.7178 0.7500; 0.3033 0.5066 0.7500; 0.7253 0.2452 0.0059; 0.5000 0.2657 0.2500; 0.7376 0.9963 0.2500; 0.7253 0.2452 0.4941; 0.7699 0.9924 0.7500; 0.7536 0.7472 0.0018; 0.5000 0.7406 0.2500; 0.7670 0.5002 0.2500; 0.7536 0.7472 0.4982; 0.5000 0.7866 0.7500; 0.6967 0.5066 0.7500"}}, "notes_on_the_results": {"doubts": ["In r²SCAN+rVV10, PBEsol and the LDA the cell is polar, so its permittivity may be a frozen ferroelectric's, and far from that at room temperature."]}, "run_times": ["a search with the learned potential PET-MAD (39 atoms): 337 s on 16 vCPUs (AMD EPYC).", "a search with the learned potential PET-MAD (39 atoms): 362 s on 32 vCPUs (AMD EPYC).", "PBEsol relaxation in VASP, 4 runs (39 atoms): 296 to 1,155 s each on 32 vCPUs (AMD EPYC, Intel Xeon).", "PBEsol forces on displaced atoms in VASP, 9 runs (39 atoms): 1,554 to 2,455 s each on 32 vCPUs (AMD EPYC, Intel Xeon).", "r²SCAN+rVV10 relaxation in VASP, 2 runs (39 atoms): 1,296 to 1,622 s each on 32 vCPUs (AMD EPYC, Intel Xeon).", "PBEsol permittivity and Born charges by perturbation theory in VASP, 2 runs (39 atoms): 1,771 to 2,271 s each on 32 vCPUs (Intel Xeon).", "r²SCAN+rVV10 forces on displaced atoms in VASP, 4 runs (39 atoms): 1,070 to 1,233 s each on 32 vCPUs (AMD EPYC, Intel Xeon).", "r²SCAN+rVV10 relaxation under constant forces in VASP (39 atoms): 1,321 s on 32 vCPUs (AMD EPYC).", "r²SCAN+rVV10 levels on a fine mesh in VASP (39 atoms): 1,108 s on 32 vCPUs (AMD EPYC).", "PBEsol relaxation under constant forces in VASP (39 atoms): 446 s on 32 vCPUs (AMD EPYC).", "PBEsol levels on a fine mesh in VASP, 2 runs (39 atoms): 605 to 670 s each on 32 vCPUs (AMD EPYC).", "LDA relaxation in VASP (39 atoms): 685 s on 32 vCPUs (AMD EPYC).", "LDA forces on displaced atoms in VASP, 3 runs (39 atoms): 272 to 1,482 s each on 32 vCPUs (AMD EPYC).", "LDA permittivity and Born charges by perturbation theory in VASP (39 atoms): 1,997 s on 32 vCPUs (AMD EPYC).", "LDA relaxation under constant forces in VASP (39 atoms): 265 s on 32 vCPUs (AMD EPYC).", "LDA levels on a fine mesh in VASP (39 atoms): 651 s on 32 vCPUs (AMD EPYC).", "HSE06 single point in VASP (39 atoms): 1,187 s on 32 vCPUs (AMD EPYC).", "dielectric-dependent hybrid single point in VASP (39 atoms): 814 s on 32 vCPUs (Intel Xeon)."]}